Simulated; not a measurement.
{"formula": "Zr4GaC2P", "space_group": "P-6m2", "property": "electric field gradients and quadrupole couplings", "method": {"name": "r²SCAN", "program": "dft", "known_error": "In our tests on 74 crystals, 83 quadrupole couplings of various elements lay typically 10% from the measured ones, and within 25% four times in five, though small ones can be far off."}, "notes": ["The gradients are for atoms at rest. Vzz is the tensor's principal value of largest size. A coupling is the size of eQVzz/h, for the isotope's tabulated quadrupole moment Q (Stone, IAEA, INDC(NDS)-0833, 2021). A site's number counts its element's sites in the structure's order.", "At Zr1, Zr2, C and P, a coarser mesh of k-points may change the gradient by up to a quarter, or by 0.04 × 10²¹ V/m² where it is small."], "structure": {"cell": {"a": 3.408, "c": 13.061}, "sites": [["Zr", "2g", 0, 0, 0.3634], ["Zr", "2h", "1/3", "2/3", 0.1684], ["Ga", "1a", 0, 0, 0], ["C", "2i", "2/3", "1/3", 0.2633], ["P", "1d", "1/3", "2/3", 0.5]], "relaxed_in": "r²SCAN", "starting_structure": "a calculated one from the Open Quantum Materials Database"}, "values": {"sites": {"Zr1": {"Vzz_1e21_V_per_m2": -2.11, "asymmetry": 0.0, "isotope": "91Zr", "quadrupole_coupling_size_MHz": 8.97, "highest_NQR_line_MHz": 2.69}, "Zr2": {"Vzz_1e21_V_per_m2": 2.14, "asymmetry": 0.0, "isotope": "91Zr", "quadrupole_coupling_size_MHz": 9.09, "highest_NQR_line_MHz": 2.73}, "Ga": {"Vzz_1e21_V_per_m2": -16.6, "asymmetry": 0.0, "Vzz_axis": "along c", "isotope": "69Ga", "quadrupole_coupling_size_MHz": 68.6, "highest_NQR_line_MHz": 34.3}, "C": {"Vzz_1e21_V_per_m2": 0.19, "asymmetry": 0.0}, "P": {"Vzz_1e21_V_per_m2": -0.66, "asymmetry": 0.0}}}, "ground_state": {"method": "r²SCAN", "program": "dft", "energy_above_hull_meV_per_atom": 51, "magnetic_order": "none"}, "notes_on_the_results": {"notes": ["By Löwdin's projections, Ga's p orbital along the axis of Vzz holds 1.06 electrons, and the two across it 0.64 each on average. These counts move charge from anions to cations, so they compare only between sites with like neighbours, and to about 0.03 electron. In our tests such counts followed large changes of a gradient, but not always those of about 10%."]}, "run_times": {"this_property": ["r²SCAN single point with electric field gradients (8 atoms, 4,032 k-points): 15 s on 16 vCPUs (AMD EPYC).", "r²SCAN single point with electric field gradients (8 atoms, 1,805 k-points): 30 s on 4 vCPUs (AMD EPYC).", "r²SCAN single point (8 atoms, 900 k-points): 23 s on 4 vCPUs (AMD EPYC).", "Together these used 7.5 vCPU-minutes."]}}